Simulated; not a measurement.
{"formula": "Ca11Al14O32", "space_group": "C2", "property": "point defect", "of": {"defect": "Si on Al's site", "site": ["Al", "4c", 0.0176, 0.1269, 0.2868]}, "method": {"name": "DD-RSH-CAM supercell at one k-point, with the atoms held where r²SCAN left them after a search in PBEsol, and corrected for its size", "program": "VASP 6.6.1, with our DFT code for the band gap and the permittivities, and pydefect 0.10.1 for the correction", "known_error": "Seventeen donors' levels were 0.19 eV from measured ones on average, but the six deeper than 0.1 eV were 0.4 off and the worst 1.7."}, "notes": ["The remaining notes are on the crystal's structure and ground state.", "The gap in r²SCAN is typically 20 to 30% too narrow, by our tests."], "caution": "Some of these results are doubtful; see the notes after them.", "structure": {"cell": {"a": 16.972, "b": 11.986, "c": 11.945, "beta": 134.74}, "sites": [["Ca", "2a", 0, 0, 0], ["Ca", "2a", 0, 0.4742, 0], ["Ca", "2b", 0, 0.7275, 0.5], ["Ca", "4c", 0.1124, 0.8637, 0.8609], ["Ca", "4c", 0.1338, 0.3558, 0.3882], ["Ca", "4c", 0.2477, 0.1111, 0.6321], ["Ca", "4c", 0.2499, 0.6098, 0.8871], ["Al", "2a", 0, 0.7359, 0], ["Al", "2b", 0, 0.9886, 0.5], ["Al", "4c", 0.017, 0.5936, 0.2498], ["Al", "4c", 0.0176, 0.1269, 0.2868], ["Al", "4c", 0.1255, 0.3592, 0.8735], ["Al", "4c", 0.2263, 0.8772, 0.2124], ["Al", "4c", 0.2325, 0.8434, 0.7496], ["Al", "4c", 0.2492, 0.6098, 0.6251], ["O", "4c", 0.0325, 0.2602, 0.7382], ["O", "4c", 0.0434, 0.4652, 0.8492], ["O", "4c", 0.0556, 0.6449, 0.1548], ["O", "4c", 0.0622, 0.0582, 0.4525], ["O", "4c", 0.0644, 0.6787, 0.748], ["O", "4c", 0.0683, 0.0458, 0.8844], ["O", "4c", 0.0948, 0.8274, 0.034], ["O", "4c", 0.1008, 0.8968, 0.6555], ["O", "4c", 0.1475, 0.5534, 0.436], ["O", "4c", 0.1497, 0.1633, 0.3613], ["O", "4c", 0.1805, 0.4235, 0.2456], ["O", "4c", 0.1918, 0.0145, 0.2232], ["O", "4c", 0.1926, 0.7106, 0.6571], ["O", "4c", 0.2148, 0.4128, 0.8607], ["O", "4c", 0.2174, 0.3052, 0.0659], ["O", "4c", 0.2189, 0.2957, 0.6302]], "relaxed_in": "r²SCAN", "starting_structure": "a calculated one from the Materials Project"}, "values": {"stable_charges": null, "transition_levels": null}, "ground_state": {"method": "r²SCAN", "program": "our DFT code", "energy_above_hull_meV_per_atom": 14, "magnetic_order": "none"}, "notes_on_the_results": {"notes": ["Charges from +1 to −1 were calculated, in a supercell of 57 atoms whose images lie 10.4 Å apart. There, at one mean-value k-point, away from Γ, VASP relaxed twelve defect structures with PBEsol, and then, with r²SCAN, the best at each charge that the defect held. A relaxation stops, often at its first step in the second functional, once it is predicted to gain under 4 meV more in the first or 8 meV in the second, and that gain is counted. One that runs out of steps may have up to 50 meV left. The size correction (after Kumagai and Oba) uses a static permittivity of 5.8 to 6.3 by axis. Of three sites it is on the one that is lowest at a charge of +1, by 0.33 and 0.52 eV in PBEsol. Its other charges were started only there, and on another site its levels may differ. Of the eight sites that Al has, only three were calculated.", "VASP then ran DD-RSH-CAM on three of the defect's structures and on the perfect cell, with the atoms held. Those are the states that were stable in r²SCAN or might become so, and the hybrid hasn't tested any other charge. The valence-band top is the perfect cell's highest level, moved by r²SCAN's step from its k-point to the true top, and the gap of 7.4 eV is DD-RSH-CAM's by our DFT code. DD-RSH-CAM's share of exact exchange falls from 100% at short range to 39% at long range, which is the inverse of the crystal's electronic permittivity, and is half way between at 0.4 Å.", "Its levels in DD-RSH-CAM aren't settled, since at a charge of 0 a carrier has a wide orbital, which in so small a cell gains up to 0.7 eV too much by exchange with itself.", "Counting from the valence-band top, the study from r²SCAN's energies, in HSE06's gap of 4.9 eV, has (+1/0) shallow, about 0.2 eV from the conduction-band bottom by a hydrogen-like model.", "These further numbers aren't settled. By DD-RSH-CAM's own states, at +1, 0 and −1, (+1/0) lies 0.75 eV below the conduction-band bottom. The energy of so spread an electron depends on the cell. At its one k-point, the perfect crystal's lowest empty level lies 0.51 eV above the conduction-band bottom, and the electron gains up to 0.73 eV by exchange with itself."]}, "run_times": {"this_property": ["Our DFT code, r²SCAN DFPT permittivity and Born charges with their ground state (57 atoms, 16 k-points, further k-points of its own for the field's response): 50 s on 16 vCPUs (AMD EPYC).", "Our DFT code, RPA@r²SCAN dielectric matrix at one q-point with its ground state (57 atoms, 1 k-point, 3,600 empty bands, 100 eV screening cutoff): 3.3 min on 16 vCPUs (AMD EPYC).", "Our DFT code, DD-RSH-CAM single point (57 atoms, 2×2×2 k-mesh): 6.7 min on 32 vCPUs (AMD EPYC).", "Our DFT code, r²SCAN single point (57 atoms, 16 k-points): 16 s on 16 vCPUs (AMD EPYC).", "Our DFT code, HSE06 single point (57 atoms, 2×2×2 k-mesh): 3.5 min on 32 vCPUs (AMD EPYC).", "Our DFT code, r²SCAN single point with band energies (57 atoms, 3×3×3 k-mesh, bands at 4 k-points): 28 s on 16 vCPUs (AMD EPYC).", "Our DFT code, r²SCAN DFPT Γ-point phonons, permittivity and Born charges with their ground state (57 atoms, 16 k-points, further k-points of its own for the field's response): 6.4 min on 16 vCPUs (AMD EPYC).", "pydefect, finite-size charge corrections, 13 runs: 1 to 3 s each on 4 vCPUs (AMD EPYC), summing to 27 s.", "Its runs, timed or not, include those on the perfect crystal, and the semilocal search for the defect's structures."]}}